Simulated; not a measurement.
{"formula": "Y2ScCu3Ga4", "space_group": "P-4m2", "property": "optical response and colour of a metal", "method": {"name": "r²SCAN", "program": "our DFT code", "known_error": "In our tests on 21 metals, its reflectance near 633 nm missed the measured one by 4 percentage points in the median, but by 19 to 28 in copper, TiN and AuAl₂, and in an earlier test by 38 in VN."}, "notes": ["The spectrum is that of independent particles, without local fields or spin–orbit coupling. The free electrons' damping isn't calculated, but taken as 0.1 eV. The transitions between bands are smeared by 0.1 eV, and their lifetimes, which would smooth peaks and dips, are left out.", "A reflectance is a flat surface's at normal incidence, and the colour is that of its mirror reflection in daylight. They and ε are means over polarisations. The film is free-standing and has that mean ε, and the sunlight is AM1.5G. The sphere is far smaller than the wavelength, and a value for a range is a mean over photon energy.", "r²SCAN puts the filled d bands of Cu too high, so any transitions from them begin too low, in a true metal by some tenths of an eV.", "The lowest plasmon is taken as the first energy at which ε₁ rises through zero with an ε₂ under 2, or under 5 if that zero is sharp. The strongest peak of energy loss can lie far higher. Over 8 eV ε₁ often grazes zero, so the plasmon can be many eV wide, and another zero could have counted. Its energy hasn't been tested against measurement."], "structure": {"cell": {"a": 4.028, "c": 11.187}, "sites": [["Y", "2g", 0, 0.5, 0.2718], ["Sc", "1a", 0, 0, 0], ["Cu", "1b", 0.5, 0.5, 0], ["Cu", "2g", 0, 0.5, 0.6276], ["Ga", "1c", 0.5, 0.5, 0.5], ["Ga", "1d", 0, 0, 0.5], ["Ga", "2g", 0, 0.5, 0.8398]], "relaxed_in": "r²SCAN", "starting_structure": "a calculated one from the Alexandria database"}, "values": {"unscreened_plasma_energy_of_free_electrons_eV": 4.08, "least_unscreened_plasma_energy_over_polarisations_eV": 1.92, "polarisation_of_plasmon_and_onset": "across c", "lowest_plasmon_eV": 13.88, "interband_onset_eV": null, "reflectance_percent": {"450 nm": 46, "550 nm": 61, "633 nm": 61, "650 nm": 61}, "permittivity_at_633_nm": {"ε1": -7.0, "ε2": 20}, "interband_ε2": {"0.5 eV": 67, "0.75 eV": 38, "1 eV": 32, "1.25 eV": 32, "1.5 eV": 27, "2 eV": 19, "3 eV": 10, "5 eV": 8.0}, "plasmonic_quality_−ε1/ε2_at_633_nm": 0.35, "colour_CIELAB": {"L*": 81, "a*": -1, "b*": 14, "C*": 14}, "sunlight_absorbed_by_an_opaque_piece_percent": 39, "daylight_through_a_10_nm_film_percent": 30, "width_of_hyperbolic_range_eV": 0.0, "absorption_of_a_small_sphere_in_water_um2_per_um3": {"400 to 700 nm": 21, "700 to 1350 nm": 5.1}, "mean_interband_ε2_from_800_to_2500_nm": 36}, "ground_state": {"method": "r²SCAN", "program": "our DFT code", "energy_above_hull_meV_per_atom": 94, "magnetic_order": "none"}, "repeats": [{"of": "a metal's optical spectrum", "report": ["Where the record gives no value, any figure that this repeat has for it isn't a value either.", "Optical spectrum by independent particles, in VASP with r²SCAN, on the structure that r²SCAN relaxed in our DFT code, without local fields or spin–orbit coupling. It takes from our DFT code what the highest bands add to ε₁. The free electrons' damping isn't calculated, but taken as 0.1 eV. VASP smears the transitions by 0.25 eV, against 0.1 in our DFT code, so more of the lowest ones' absorption can show at 0.5 eV.", "The free electrons' plasma energy is 4.03 eV (4.7 across c and 1.9 along c). The plasmon is given for light polarised across c, where the crystal conducts best. That polarisation's ε₁ first rises through zero at 3.65 eV, but with an ε₂ of 8.6 that is too damped to count as a plasmon. The lowest zero that is sharp, or has little loss, is the plasmon at 13.91 eV.", "The transitions between bands give a mean ε₂ of 72 at 0.5 eV, 32 at 1 eV, 18 at 2 eV, 10 at 3 eV and 8.1 at 5 eV. For light polarised across c, their ε₂ is already over 1 at 0.3 eV, the lowest energy that is looked at, so no onset is given. A clear window, in which it stays under 1 just above the plasmon, is looked for only where the plasmon lies under 5 eV.", "At 633 nm (1.96 eV) the mean ε is −6.9 + 19i, so that −ε₁/ε₂ is 0.36, and a flat surface reflects 61%, as a mean over polarisations. By axis it reflects 60% across c and 63% along c, a contrast of 4 points by the unrounded values.", "It reflects 46% at 450 nm, 59% at 550 nm and 61% at 650 nm. In daylight that is a lightness L* of 81, with a* = −1 (red is positive and green negative) and b* = 11 (yellow is positive and blue negative), for a chroma of 11.", "An opaque piece absorbs 39% of sunlight (AM1.5G), and a free film 10 nm thick, with its ε averaged over directions, would pass 29% of daylight.", "A sphere of it in water, far smaller than the wavelength, has a cross-section for absorption, in μm² for each μm³, of 21 from 400 to 700 nm and 5.1 from 700 to 1350 nm, as means over photon energy. It has no strong, clear peak between 0.5 and 5 eV, but rises to 64 by 5 eV. The sphere's plasmon needs ε₁ near −3.5 and a small ε₂.", "From 800 to 2500 nm the transitions between bands give a mean ε₂ of 38. Within that range their ε₂ is 72 at 0.5 eV, 43 at 0.75 eV, 32 at 1 eV, 31 at 1.25 eV and 26 at 1.5 eV.", "From 2.73 eV to 3.27 eV, ε₁ is negative for one polarisation and positive for another, and that is the widest of several such stretches. But to count as hyperbolic it has to be larger in size than ε₂ in both, and no such range is 0.05 eV wide. Within that stretch it comes nearest at 2.98 eV, where ε is −1.6 + 9.7i across c and 1.5 + 11i along c.", "These values are from the mean of the spectra on several k-meshes, whose plasma energies are 4.0, 4.0 and 4.1 eV."]}], "notes_on_the_results": {"notes": ["The free electrons' plasma energy is 4.08 eV (4.8 across c and 1.9 along c). The plasmon is given for light polarised across c, where the crystal conducts best. That polarisation's ε₁ first rises through zero at 3.66 eV, but with an ε₂ of 8.1 that is too damped to count as a plasmon. The lowest zero that is sharp, or has little loss, is the plasmon at 13.88 eV.", "For light polarised across c, the ε₂ of the transitions between bands is already over 1 at 0.3 eV, the lowest energy that is looked at, so no onset is given. A clear window, in which it stays under 1 just above the plasmon, is looked for only where the plasmon lies under 5 eV.", "At 633 nm, depending on the polarisation, it reflects 60% across c and 65% along c, a contrast of 5 points.", "The absorption of a small sphere of it in water has no strong, clear peak between 0.5 and 5 eV, but rises to 64 μm² per μm³ by 5 eV. The sphere's plasmon needs ε₁ near −3.5 and a small ε₂.", "From 2.70 eV to 3.28 eV, ε₁ is negative for one polarisation and positive for another, and that is the widest of several such stretches. But to count as hyperbolic it has to be larger in size than ε₂ in both, and no such range is 0.05 eV wide. Within that stretch it comes nearest at 2.90 eV, where ε is −1.7 + 9.4i across c and 1.8 + 10i along c."]}, "run_times": {"this_property": ["Our DFT code, r²SCAN single point with independent-particle optics (10 atoms, 324 k-points, 162-point k-mesh for the optics, 142 bands, k·p interpolation between the k-points): 96 s on 4 vCPUs (Intel Xeon)."]}}